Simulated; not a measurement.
{"formula": "BaAs2", "space_group": "Pc", "property": "point defect", "of": {"defect": "O on As's site", "site": ["As", "2a", 0.898, 0.3467, 0.7138]}, "method": {"name": "r²SCAN+rVV10 supercell at one k-point, searched from several starting structures in PBEsol, corrected for its size, and set against HSE06's band edges", "program": "VASP 6.6.1, with our DFT code for the band edges and the permittivity, and pydefect 0.10.1 for the correction", "known_error": "Twenty donors' levels were 0.15 eV from measured ones on average, but the seven deeper than 0.1 eV were 0.4 off and the worst 1.4; formation energies were 0.5 eV off for Schottky and Frenkel pairs, nearly all in halides, and a like calculation of neutral oxygen vacancies was 0.8 eV off."}, "notes": ["O₂ is taken as no richer than at 1000 K and 1 bar, and all else is at 0 K.", "Only the nearest neighbours are listed, so longer bonds may be left out."], "caution": "The crystal's structure or ground state is in some doubt; see the notes after the results.", "values": {"host_band_gap_eV": 0.82, "stable_charges": [1, -1], "transition_levels": [{"charges": "+1/-1", "above_valence_band_eV": 0.23, "below_conduction_band_eV": 0.6}], "formation_energy_with_fermi_level_at_valence_band_top_eV": {"+1": 1.32, "-1": 1.77}, "formation_energy_with_fermi_level_in_mid_gap_eV": 1.36, "growth_for_these_energies": {"favours_the_defect": "most", "chemical_potentials_from_elements_at_0_K_eV": {"O": -3.25, "As": -0.22}, "in_equilibrium_with": ["solid Ba₃As₄ (structure by analogy)", "solid Ba₃As₂O₆ (structure by analogy)"]}}, "structure": {"cell": {"a": 6.58, "b": 12.606, "c": 8.099, "beta": 127.96}, "sites": [["Ba", "2a", 0, 0.0771, 0], ["Ba", "2a", 0.2791, 0.2741, 0.5697], ["Ba", "2a", 0.5516, 0.4163, 0.2027], ["As", "2a", 0.1051, 0.4885, 0.2394], ["As", "2a", 0.4305, 0.0777, 0.9055], ["As", "2a", 0.5727, 0.1083, 0.4622], ["As", "2a", 0.7189, 0.155, 0.2526], ["As", "2a", 0.8529, 0.3439, 1.0026], ["As", "2a", 0.898, 0.3467, 0.7138]], "relaxed_in": "r²SCAN+rVV10", "starting_structure": "a measured one from the Crystallography Open Database"}, "ground_state": {"method": "r²SCAN+rVV10", "program": "our DFT code", "energy_above_hull_meV_per_atom": 0, "magnetic_order": "none"}, "notes_on_the_results": {"notes": ["Charges from +1 to −1 were calculated, in a supercell of 54 atoms whose images lie 10.4 Å apart. There, at one mean-value k-point, away from Γ, VASP relaxed 13 defect structures with PBEsol, and then, with r²SCAN+rVV10, the best at each charge that the defect held. A relaxation stops, often at its first step in the second functional, once it is predicted to gain under 4 meV more in the first or 8 meV in the second, and that gain is counted. One that runs out of steps may have up to 50 meV left. The size correction (after Kumagai and Oba) uses a static permittivity of 16 to 22 by axis. Of three sites it is on the one that is lowest at a charge of +1, by 0.47 and 0.52 eV in PBEsol. Its other charges were started only there, and on another site its levels may differ. Of the six sites that As has, only three were calculated.", "Aligned by the mean electrostatic potential, HSE06's valence-band top lies 0.19 eV below r²SCAN+rVV10's, and its conduction-band bottom 0.13 eV above r²SCAN+rVV10's, whose gap is 0.50 eV with the supercell's settings. Unless it is said below, a deep level stays put while those edges move, so its depth changes by that edge's shift.", "The level (+1/−1) takes more than one electron at once (negative U), and there the charge 0 lies 0.19 eV higher by a hydrogen-like estimate.", "At a charge of +1, it has 1 As at 1.83 Å, where As had 2 As at 2.42 to 2.53 Å (of which 1 As is now 3.44 Å away), and lies 1.5 Å off the site, and 2 As atoms have moved 0.6 to 0.7 Å off their sites. At a charge of −1, it has 1 As at 1.83 Å, where As had 2 As at 2.42 to 2.53 Å (of which 1 As is now 3.38 Å away), and lies 1.6 Å off the site, and one As atom has moved 0.8 Å towards the defect's site.", "The remaining notes are on the crystal's structure and ground state.", "At its size, the gap in r²SCAN+rVV10 is typically 20 to 40% too narrow, by our tests, and can be under half the real one."]}, "run_times": {"this_property": ["Our DFT code, r²SCAN single point (18 atoms, 18 k-points): 29 s on 4 vCPUs (AMD EPYC).", "Our DFT code, r²SCAN single point (18 atoms, 80 k-points): 26 s on 16 vCPUs (AMD EPYC).", "Our DFT code, r²SCAN single point with band energies, 2 runs (18 atoms, 48 k-points): 47 s (bands at 21 k-points) and 56 s (bands at 108 k-points) on 16 vCPUs (AMD EPYC).", "Our DFT code, r²SCAN single point with band energies (18 atoms, 40 k-points, bands at 4 k-points): 43 s on 4 vCPUs (AMD EPYC).", "Our DFT code, HSE06 single point with band energies (18 atoms, 32 k-points, bands at 5 k-points): 5.3 min on 32 vCPUs (AMD EPYC).", "Our DFT code, r²SCAN DFPT Γ-point phonons, permittivity and Born charges with their ground state (18 atoms, 80 k-points, 196-point k-mesh for the density and further k-points of its own for the field's response): 11 min on 16 vCPUs (AMD EPYC).", "pydefect, finite-size charge corrections, 12 runs: 2 to 3 s each on 4 vCPUs (AMD EPYC), summing to 29 s.", "Its runs, timed or not, include those on the perfect crystal, and any on an element, but not those behind its hull of competing phases."]}}